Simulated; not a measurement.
{"formula": "ErCo6Ge6", "space_group": "P6/mmm", "property": "electron–phonon coupling and superconductivity", "method": {"name": "An attempt at harmonic phonons and their coupling to the electrons by linear response in r²SCAN, without spin–orbit coupling", "program": "our DFT code", "known_error": "In our tests, several metals that have been made had an imaginary phonon in PBEsol, and of the 48 that didn't, three had one in r²SCAN."}, "notes": ["The run wasn't on the structure given, but on the one to which it relaxes again in r²SCAN without moments.", "The remaining notes are on the crystal's structure and ground state.", "Er is calculated as trivalent, with its 4f electrons held in the core, so their moment and levels are left out. Its PAW file is pslibrary's, regenerated with an added f projector that was set by agreement with VASP.", "r²SCAN puts the magnetic metals Cr, Fe and Co too low in energy beside many of their compounds, so one that has been made can seem unstable, most of all where that element is among its competing phases.", "r²SCAN can give a metal moments that are too large, or that the real one lacks, and can choose the wrong order."], "values": {"electron_phonon_coupling_lambda": null, "superconducting_temperature_without_4f_moments_K": null}, "structure": {"cell": {"a": 5.055, "c": 7.765}, "sites": [["Er", "1a", 0, 0, 0], ["Co", "6i", 0.5, 0, 0.2507], ["Ge", "2c", "1/3", "2/3", 0], ["Ge", "2d", "1/3", "2/3", 0.5], ["Ge", "2e", 0, 0, 0.3447]], "relaxed_in": "r²SCAN", "starting_structure": "a calculated one from the Materials Project"}, "ground_state": {"method": "r²SCAN", "program": "our DFT code", "energy_above_hull_meV_per_atom": 67, "magnetic_order_without_4f_moments": "antiferromagnetic"}, "notes_on_the_results": {"notes": ["No value is given. The ground state has moments, which a run in PBEsol didn't keep, and this calculation is of the crystal without them.", "In r²SCAN it has an imaginary harmonic phonon, of 13.9i meV at Γ. The crystal may distort, or be held by its atoms' own motion, or the functional may be wrong. In that phonon, Co has 100% of the atoms' mean square displacement. That displacement is 100% in the plane of a and b. Of the mean square motion between Co and its nearest neighbours (Ge and Co), 10% is along the bonds and the rest across them."]}, "run_times": {"this_property": ["Our DFT code, r²SCAN single point, 2 runs (13 atoms): 17 s (700 k-points) and 20 s (75 k-points) on 4 vCPUs.", "Our DFT code, r²SCAN relaxation (13 atoms, 320 k-points, 6 steps): 16 s on 16 vCPUs (Intel Xeon).", "Our DFT code, r²SCAN DFPT electron–phonon coupling with its ground state, Boltzmann resistivity and Eliashberg equations, stopped early after an imaginary phonon (13 atoms, 144 k-points, 18-point q-mesh): 3.6 min on 60 vCPUs (Intel Xeon).", "Together these used 3.7 vCPU-hours."]}}